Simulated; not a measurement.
{"formula": "Mg3Pd2Ag2", "space_group": "C2/m", "property": "optical response and colour of a metal", "method": {"name": "r²SCAN", "program": "dft", "known_error": "In our tests on 21 metals, its reflectance near 633 nm missed the measured one by 4 percentage points in the median, but by 19 to 28 in copper, TiN and AuAl₂, and in an earlier test by 38 in VN."}, "notes": ["The spectrum is that of independent particles, without local fields or spin–orbit coupling. The free electrons' damping isn't calculated, but taken as 0.1 eV. The transitions between bands are smeared by 0.1 eV, and their lifetimes, which would smooth peaks and dips, are left out.", "A reflectance is a flat surface's at normal incidence, and the colour is that of its mirror reflection in daylight. They and ε are means over polarisations. The film is free-standing and has that mean ε, and the sunlight is AM1.5G. The sphere is far smaller than the wavelength, and a value for a range is a mean over photon energy. The dip is the lowest clear local minimum from 390 to 750 nm, and its place is only rough.", "r²SCAN puts the filled d bands of Ag too high, so any transitions from them begin too low, in a true metal by some tenths of an eV.", "The lowest plasmon is taken as the first energy at which ε₁ rises through zero with an ε₂ under 2, or under 5 if that zero is sharp."], "structure": {"cell": {"a": 7.96, "b": 4.394, "c": 7.035, "beta": 108.95}, "sites": [["Mg", "2a", 0, 0, 0], ["Mg", "4i", 0.4178, 0, 0.2656], ["Pd", "4i", 0.2887, 0, 0.8593], ["Ag", "4i", 0.1409, 0, 0.4241]], "relaxed_in": "r²SCAN", "starting_structure": "a calculated one from the Alexandria database"}, "values": {"unscreened_plasma_energy_of_free_electrons_eV": 7.01, "least_unscreened_plasma_energy_over_polarisations_eV": 6.3, "polarisation_of_plasmon_and_onset": "in the direction in which the crystal conducts best", "lowest_plasmon_eV": null, "interband_onset_eV": null, "reflectance_percent": {"450 nm": 50, "550 nm": 78, "633 nm": 86, "650 nm": 87}, "permittivity_at_633_nm": {"ε1": -15, "ε2": 4.9}, "dip_in_reflectance": {"wavelength_nm": 400, "reflectance_percent": 38}, "interband_ε2": {"0.5 eV": 69, "0.75 eV": 51, "1 eV": 27, "1.25 eV": 17, "1.5 eV": 11, "2 eV": 4.2, "3 eV": 5.3, "5 eV": 3.5}, "plasmonic_quality_−ε1/ε2_at_633_nm": 3.0, "colour_CIELAB": {"L*": 91, "a*": -2, "b*": 22, "C*": 22}, "sunlight_absorbed_by_an_opaque_piece_percent": 20, "daylight_through_a_10_nm_film_percent": 51, "width_of_hyperbolic_range_eV": 0.0, "absorption_of_a_small_sphere_in_water_um2_per_um3": {"400 to 700 nm": 36, "700 to 1350 nm": 1.8}, "mean_interband_ε2_from_800_to_2500_nm": 33}, "ground_state": {"method": "r²SCAN", "program": "dft", "energy_above_hull_meV_per_atom": 35, "magnetic_order": "none"}, "notes_on_the_results": {"notes": ["The free electrons' plasma energy is 7.01 eV (7.8 at 31° from a, 6.9 along b and 6.3 at 12° from c). The plasmon is given for light polarised in the direction in which the crystal conducts best. That polarisation's ε₁ first rises through zero at 7.35 eV, but with an ε₂ of 2.1 that is too damped to count as a plasmon. With such a loss a zero counts only if its width is under a fifth of its energy, and this one's width is 7.21 eV. That polarisation has no plasmon up to 24 eV.", "Up to 8 eV, the mean ε₂ of the transitions between bands has a local peak of 7.4 at 3.4 eV. For light polarised in the direction in which the crystal conducts best, the ε₂ of the transitions between bands is already over 1 at 0.3 eV, the lowest energy that is looked at, so no onset is given.", "At 633 nm, depending on the polarisation, the reflectance runs from 84 to 87%, a contrast of 2 points by the unrounded values.", "Between 0.5 and 5 eV, a small sphere of it in water absorbs with its most prominent peak at 2.69 eV, where its cross-section for each volume is 68 μm² per μm³ and ε is −4.0 + 4.0i for the polarisation that absorbs most. By 5 eV that cross-section has risen further, to 109. The sphere's plasmon needs ε₁ near −3.5 and a small ε₂.", "From 7.05 eV to 7.35 eV, ε₁ is negative for one polarisation and positive for another. But to count as hyperbolic it has to be larger in size than ε₂ in both, and no such range is 0.05 eV wide. Within that stretch it comes nearest at 7.19 eV, where ε is −0.13 + 2.1i at 54° from c and 0.13 + 2.2i along b."]}, "run_times": {"this_property": ["r²SCAN single point with independent-particle optics (7 atoms, 540 k-points, 100 bands, k·p interpolation between the k-points): 2.2 min on 4 vCPUs (Intel Xeon)."]}}